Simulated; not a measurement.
{"formula": "CuAl5", "space_group": "P4/mmm", "property": "electric field gradients and quadrupole couplings", "method": {"name": "r²SCAN", "program": "dft", "known_error": "In our tests on 74 crystals, 83 quadrupole couplings of various elements lay typically 10% from the measured ones, and within 25% four times in five, though small ones can be far off."}, "notes": ["The gradients are for atoms at rest. Vzz is the tensor's principal value of largest size. A coupling is the size of eQVzz/h, for the isotope's tabulated quadrupole moment Q (Stone, IAEA, INDC(NDS)-0833, 2021). A site's number counts its element's sites in the structure's order."], "caution": "Some of these results are doubtful; see the notes after them.", "structure": {"cell": {"a": 2.811, "c": 11.418}, "sites": [["Cu", "1a", 0, 0, 0], ["Al", "1d", 0.5, 0.5, 0.5], ["Al", "2g", 0, 0, 0.3246], ["Al", "2h", 0.5, 0.5, 0.1456]], "relaxed_in": "r²SCAN", "starting_structure": "a calculated one from the Alexandria database"}, "values": {"sites": {"Cu": {"Vzz_1e21_V_per_m2": 0.52, "asymmetry": 0.0, "Vzz_axis": "along c", "isotope": "63Cu", "quadrupole_coupling_size_MHz": 2.79, "highest_NQR_line_MHz": 1.39}, "Al1": {"Vzz_1e21_V_per_m2": -0.21, "asymmetry": 0.0, "isotope": "27Al", "quadrupole_coupling_size_MHz": 0.758, "highest_NQR_line_MHz": 0.227}, "Al2": {"Vzz_1e21_V_per_m2": 0.21, "asymmetry": 0.0, "isotope": "27Al", "quadrupole_coupling_size_MHz": 0.748, "highest_NQR_line_MHz": 0.224}, "Al3": {"Vzz_1e21_V_per_m2": 0.06, "asymmetry": 0.0, "isotope": "27Al", "quadrupole_coupling_size_MHz": 0.22, "highest_NQR_line_MHz": 0.066}}}, "ground_state": {"method": "r²SCAN", "program": "dft", "energy_above_hull_meV_per_atom": 50, "magnetic_order": "none"}, "notes_on_the_results": {"notes": ["At Cu, a coarser mesh of k-points changes the gradient by 14%.", "By Löwdin's projections, Cu's d orbitals hold 9.70 electrons, and dxy + dx²−y² − (dxz + dyz)/2 − dz² is +0.02, with z along the axis of Vzz. These counts move charge from anions to cations, so they compare only between sites with like neighbours, and to about 0.03 electron. A positive imbalance makes Vzz more positive, but uneven p orbitals, which aren't counted, often outweigh it.", "At Al1, Al2 and Al3, a coarser mesh of k-points may change the gradient by up to a quarter, or by 0.04 × 10²¹ V/m² where it is small."]}, "run_times": {"this_property": ["r²SCAN single point with electric field gradients (6 atoms, 4,410 k-points): 8 s on 16 vCPUs (AMD EPYC).", "r²SCAN single point with electric field gradients (6 atoms, 2,048 k-points): 11 s on 4 vCPUs (AMD EPYC).", "r²SCAN single point (6 atoms, 972 k-points): 10 s on 4 vCPUs (AMD EPYC).", "Together these used 3.5 vCPU-minutes."]}}